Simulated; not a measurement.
{"property": "binding energies and charge levels of a defect pair", "host": "4H-SiC", "formula": "SiC", "space_group": "P6_3mc", "defect": "an interstitial C next to an interstitial N", "symbol": "C_i–N_i", "method": "The defects' values and the gaps are calculated by DFT, and not measured. The main ones are the hybrid HSE06's, with r²SCAN's beside them where those were obtained. The program is the DFT code, a plane-wave PAW code, at 420 eV, with one mean-value k-point in each supercell. In every functional the cell is held at r²SCAN's lattice, and the host's sites and the distances between them are r²SCAN's. At each charge r²SCAN relaxed many starts in the small cell (sites, bonds made or broken, spins and random moves), and the best of those in the main cell. HSE06 then relaxed the best few at the charges that might be stable, with further starts where a carrier might settle on one atom. In the main cell the lowest states' energies add r²SCAN's change from that k-point to a 2×2×2 mesh. Charged cells have Kumagai and Oba's correction (Phys. Rev. B 89, 195205), by our own code, with the static permittivity. Band edges are the perfect crystal's in the same functional, a hybrid's from a coarse mesh plus r²SCAN's change to a fine one, and they aren't shifted to the measured gap. As a check of the size, r²SCAN's lowest structures were relaxed again in the large cell. There is no spin–orbit coupling, dispersion term or vibrational energy. Each run's spin is collinear and fixed. Open shells with no net spin were tried only on dangling bonds in a covalent crystal, or where some moments had turned over by themselves. Holes on separate anions were mostly tried only with parallel spins, so their net spin is undecided.", "known_error": "Against 60 measured levels of pairs, most of them in Si and none a deep one in an oxide, this method's HSE06 missed by 0.09 eV on average and by at most 0.42, so close levels or spins may be in the wrong order, and 14 of the 60 came out metastable or at or beyond a band's edge. Against 18 measured binding energies HSE06 missed by 0.21 eV on average and by at most 0.74, nearly always binding too strongly. Other functionals' values weren't checked against measurements. Levels in wide-gap oxides and nitrides are probably less sure, since they move with the share of exact exchange. The large cell moved about 95% of r²SCAN's levels and bindings by 0.09 eV or less, though it tends to move a layered host's further. Searching 61 defects again, with three times the random moves, found a lower state in HSE06 for 5 of them, by 0.2 to 0.5 eV, and at 7 of 183 stable charges.", "definitions": "The two parts are nearest neighbours of their kinds of site, and an interstitial lies beside its partner or on an atom beside it. A binding energy is the separate parts' energy less the pair's, so it's positive where they attract. At a fixed charge the parts share it in the cheapest way that their counted states allow, which may leave a hole (h⁺) or an electron (e⁻) to the crystal. At a given Fermi level each has its own stable charge, and electrons come and go at that level. A neutral defect is the lowest of its neutral state and its charged ones with their carriers given to the crystal, at the band's edge or self-trapped. Each charge has the lowest sites, shape and spin that were found for it, so a level may join states on unlike sites. Levels are thermodynamic. Stable charges, structures and unlabelled values are HSE06's. A level at or just beyond an edge is of a localised state, and may lie inside the real gap, above all where HSE06's is too narrow. Another functional's values are for the same charges, from its own valence band, and may lie outside its own gap. They're left out where no such state was obtained in it, or its lowest isn't counted. A state isn't counted if a carrier has over 30% of its weight spread on the far half of the atoms, so shallow, hydrogen-like levels are missing, and such a donor or acceptor shows as charged across the gap. Nor is one in which the host breaks down at an extreme charge, by joining its anions with more holes than the parts bring or by further atoms leaving their sites, though most that have a milder charge's shape do count, as do most pairs with v_O at +2. Such states weren't searched in full. A state's energy is its cell's less the perfect cell's, with its electrons exchanged at the valence band's top and no reservoir for its atoms. Its nearest atoms are in Å from its middle. An atom's moment is the spin in its share of the cell, which can be a neighbour's dangling bond's. A small v is a vacancy.", "notes_with_values_in_HSE06_unless_they_name_another_method": ["Some of these results are doubtful; see the notes after them."], "band_gap_eV": {"HSE06": 3.14, "r2SCAN": 2.6}, "binding_energies": {"at_fixed_charge": [{"reaction": "C_i(+1) + N_i(0) → C_i–N_i(+1)", "binding_eV": {"HSE06": 4.54, "r2SCAN": 4.2, "r2SCAN_in_the_large_cell": 4.18}}, {"reaction": "C_i(0) + N_i(-1) → C_i–N_i(-1)", "binding_eV": {"HSE06": 2.85, "r2SCAN": 2.56, "r2SCAN_in_the_large_cell": 2.48}}], "by_fermi_level_in_HSE06": [{"fermi_level": "the valence band's top", "reaction": "C_i(+2) + N_i(+2) + 3 e⁻ → C_i–N_i(+1)", "binding_eV": {"HSE06": 2.47}}, {"fermi_level": "mid-gap", "reaction": "C_i(0) + N_i(0) → C_i–N_i(+1) + e⁻", "binding_eV": {"HSE06": 4.54}}, {"fermi_level": "the conduction band's bottom", "reaction": "C_i(-2) + N_i(-1) → C_i–N_i(-1) + 2 e⁻", "binding_eV": {"HSE06": 1.89}}], "between_neutral_defects_in_HSE06": {"binding_eV": {"HSE06": 3.3}, "with_their_carriers_in_the_crystal": []}}, "stable_charges_in_HSE06": [1, -1], "charge_transition_levels": [{"transition": "(+1/-1)", "above_valence_band_eV": {"HSE06": 2.65, "r2SCAN": 2.25, "r2SCAN_in_the_large_cell": 2.24}, "below_conduction_band_in_HSE06_eV": 0.49}], "levels_of_metastable_charges_between": [{"transition": "(+1/0)", "above_valence_band_eV": {"HSE06": 2.81, "r2SCAN": 2.35}, "below_conduction_band_in_HSE06_eV": 0.33}, {"transition": "(0/-1)", "above_valence_band_eV": {"HSE06": 2.5, "r2SCAN": 2.16}, "below_conduction_band_in_HSE06_eV": 0.64}], "parts_alone": {"C_i": {"stable_charges_in_HSE06": [2, 1, 0, -1, -2], "charge_transition_levels": [{"transition": "(+2/+1)", "above_valence_band_eV": {"HSE06": 0.99, "r2SCAN": 0.63, "r2SCAN_in_the_large_cell": 0.63}, "below_conduction_band_in_HSE06_eV": 2.15}, {"transition": "(+1/0)", "above_valence_band_eV": {"HSE06": 1.56, "r2SCAN": 1.15, "r2SCAN_in_the_large_cell": 1.11}, "below_conduction_band_in_HSE06_eV": 1.58}, {"transition": "(0/-1)", "above_valence_band_eV": {"HSE06": 2.54, "r2SCAN": 2.18, "r2SCAN_in_the_large_cell": 2.23}, "below_conduction_band_in_HSE06_eV": 0.6}, {"transition": "(-1/-2)", "above_valence_band_eV": {"HSE06": 2.78, "r2SCAN": 2.41, "r2SCAN_in_the_large_cell": 2.27}, "below_conduction_band_in_HSE06_eV": 0.36}]}, "N_i": {"stable_charges_in_HSE06": [2, 1, 0, -1], "charge_transition_levels": [{"transition": "(+2/+1)", "above_valence_band_eV": {"HSE06": 0.12, "r2SCAN": -0.16, "r2SCAN_in_the_large_cell": -0.16}, "below_conduction_band_in_HSE06_eV": 3.02}, {"transition": "(+1/0)", "above_valence_band_eV": {"HSE06": 0.96, "r2SCAN": 0.57, "r2SCAN_in_the_large_cell": 0.55}, "below_conduction_band_in_HSE06_eV": 2.18}, {"transition": "(0/-1)", "above_valence_band_eV": {"HSE06": 2.05, "r2SCAN": 1.71, "r2SCAN_in_the_large_cell": 1.68}, "below_conduction_band_in_HSE06_eV": 1.09}]}}, "states": [{"method": "HSE06, with r²SCAN's change to the finer mesh in its energy", "charge": 3, "stable_for_fermi_levels_eV": null, "net_spin_μB": 0, "structure": "One N lies 0.64 Å from a 4-fold site of C, with 1 C at 1.39 Å and 3 Si at 1.83 to 1.86 Å. One C lies between the sites, with 2 C at 1.30 to 1.33 Å and 1 Si at 1.89 Å. Those two atoms are 2.36 Å apart. Of the host's other atoms, these have drawn apart: Si–C from 1.88 to 2.67 Å, Si–C from 1.89 to 2.94 Å and C–Si from 1.88 to 2.66 Å.", "energy_eV": {"HSE06": -629.337}, "of_which_Kumagai_Oba_correction_eV": 1.779}, {"method": "HSE06, with r²SCAN's change to the finer mesh in its energy", "charge": 2, "stable_for_fermi_levels_eV": null, "net_spin_μB": 1, "structure": "One C lies between the sites, with 2 C at 1.32 to 1.38 Å and 1 Si at 1.78 Å. One N lies 0.64 Å from a 4-fold site of C, with 1 C at 1.41 Å and 3 Si at 1.84 to 1.86 Å. Those two atoms are 2.30 Å apart. Of the host's other atoms, these have drawn apart: Si–C from 1.89 to 2.90 Å, C–Si from 1.88 to 2.65 Å and C–Si from 1.88 to 2.65 Å. Its largest moments, in μB, are 0.20 on C and 0.16 on C.", "energy_eV": {"HSE06": -630.007}, "of_which_Kumagai_Oba_correction_eV": 0.87}, {"method": "HSE06, with r²SCAN's change to the finer mesh in its energy", "charge": 1, "stable_for_fermi_levels_eV": [0.0, 2.65], "net_spin_μB": 0, "structure": "One C lies between the sites, with 2 C at 1.34 to 1.42 Å and 1 Si at 1.71 Å. One N lies 0.64 Å from a 4-fold site of C, with 1 C at 1.42 Å and 3 Si at 1.82 to 1.89 Å. Those two atoms are 2.26 Å apart. Of the host's other atoms, these have drawn apart: Si–C from 1.89 to 2.89 Å, C–Si from 1.88 to 2.64 Å and C–Si from 1.88 to 2.64 Å.", "energy_eV": {"HSE06": -630.14}, "of_which_Kumagai_Oba_correction_eV": 0.272, "nearest_atoms": ["C -0.70 -0.40 -0.79", "N 0.70 0.40 0.79", "C -0.51 -0.30 0.53", "C -1.69 -0.98 -1.63", "Si 0.77 0.44 -1.09", "Si 0.27 2.01 1.55", "Si 1.88 -0.77 1.55", "Si -1.50 -2.70 -0.97", "Si -3.09 0.05 -0.97"], "next_state_found": {"method": "HSE06, with r²SCAN's change to the finer mesh in its energy", "higher_by_eV": {"HSE06": 0.3}, "net_spin_μB": 0, "structure": "One N lies 0.97 Å from a 4-fold site of Si, with 2 C at 1.31 to 1.40 Å and 1 Si at 1.69 Å. One C lies 0.90 Å from a 4-fold site of C, with 1 N at 1.31 Å, 1 C at 1.41 Å and 2 Si at 1.77 to 2.18 Å. Those two atoms are 1.31 Å apart. Of the host's other atoms, these have drawn apart: Si–C from 1.89 to 2.87 Å and C–Si from 1.88 to 2.88 Å."}}, {"method": "HSE06, with r²SCAN's change to the finer mesh in its energy", "charge": 0, "stable_for_fermi_levels_eV": null, "net_spin_μB": 1, "structure": "One N lies 0.81 Å from a 4-fold site of C, with 1 C at 1.43 Å and 2 Si at 1.65 to 1.72 Å. One C lies between the sites, with 2 C at 1.43 to 1.50 Å and 1 Si at 1.72 Å. Those two atoms are 2.22 Å apart. Of the host's other atoms, these have drawn apart: Si–C from 1.89 to 2.83 Å and Si–C from 1.89 to 2.87 Å. Its largest moments, in μB, are 0.49 on C.", "energy_eV": {"HSE06": -627.334}, "of_which_Kumagai_Oba_correction_eV": 0}, {"method": "HSE06, with r²SCAN's change to the finer mesh in its energy", "charge": -1, "stable_for_fermi_levels_eV": [2.65, 3.14], "net_spin_μB": 0, "structure": "One N lies 0.82 Å from a 4-fold site of C, with 1 C at 1.44 Å and 2 Si at 1.65 to 1.71 Å. One C lies between the sites, with 2 C at 1.52 to 1.55 Å and 2 Si at 1.72 to 1.97 Å. Those two atoms are 2.28 Å apart. Of the host's other atoms, these have drawn apart: Si–C from 1.89 to 2.72 Å and Si–C from 1.89 to 2.86 Å.", "energy_eV": {"HSE06": -624.837}, "of_which_Kumagai_Oba_correction_eV": 0.056, "nearest_atoms": ["N -0.65 0.82 0.46", "C 0.65 -0.82 -0.46", "C 0.51 0.72 -0.40", "C 1.78 -1.79 -0.21", "Si -1.89 1.89 0.64", "Si -0.59 -0.87 0.74", "Si 1.46 -1.71 -2.02", "Si 0.06 0.89 -2.16", "Si 1.68 1.80 0.47", "Si -0.14 0.92 2.94", "C -1.75 1.86 2.51"]}, {"method": "HSE06, with r²SCAN's change to the finer mesh in its energy", "charge": -2, "stable_for_fermi_levels_eV": null, "net_spin_μB": 1, "structure": "One N lies between the sites, with 1 C at 1.35 Å and 3 Si at 1.80 to 1.94 Å. One C lies 0.91 Å from a 4-fold site of C, with 1 N at 1.35 Å, 1 C at 1.43 Å and 3 Si at 1.74 to 2.22 Å. Those two atoms are 1.35 Å apart. Of the host's other atoms, these have drawn apart: Si–C from 1.88 to 2.89 Å. Its largest moments, in μB, are 0.30 on C and 0.14 on N.", "energy_eV": {"HSE06": -620.669}, "of_which_Kumagai_Oba_correction_eV": 0.422}], "search": {"charges_tried": [-3, -2, -1, 0, 1, 2, 3], "r2SCAN_relaxations_in_the_small_cell": 466, "r2SCAN_relaxations_in_the_main_cell": 38, "HSE06_relaxations": 20}, "host_crystal": {"lattice": "relaxed in r²SCAN", "primitive_cell_Å": ["3.0775 0.0000 0.0000", "-1.5388 2.6652 0.0000", "0.0000 0.0000 10.0765"], "atoms_Å": ["Si 0.0000 0.0000 10.0762", "Si 0.0000 0.0000 5.0380", "Si 0.0000 1.7768 2.5194", "Si 1.5388 0.8884 7.5577", "C 0.0000 0.0000 1.8885", "C 0.0000 0.0000 6.9268", "C 0.0000 1.7768 4.4143", "C 1.5388 0.8884 9.4526"], "static_permittivity_in_r2SCAN_xx_yy_zz": [9.7, 9.7, 10.4], "supercells": {"small": {"atoms": 96, "nearest_image_Å": 10.7}, "main": {"atoms": 160, "nearest_image_Å": 12.3, "matrix": [[0, 4, 0], [2, -1, -1], [-5, -2, 0]], "k_point": [0.188, 0.145, 0.25]}, "large": {"atoms": 320, "nearest_image_Å": 15.9}}}, "notes_on_the_results": {"notes_with_values_in_HSE06_unless_they_name_another_method": ["C_i(0) has another spin within 0.1 eV, so its spin is undecided.", "In r²SCAN, at some Fermi levels, the atoms of N_i are lower as another defect of charge +3, which isn't counted. There: One N lies on a 4-fold site of C, with 4 Si at 1.82 to 1.93 Å. One C lies 0.66 Å from a 4-fold site of C, with 1 C at 1.26 Å and 2 Si at 1.88 Å. Those two atoms are 3.87 Å apart. Of the host's other atoms, these have drawn apart: Si–C from 1.88 to 2.61 Å and Si–C from 1.88 to 2.61 Å."]}, "run_times": ["search of many r²SCAN relaxations, four at a time, in the small cell, 12 runs (97 to 98 atoms): 730 to 1,962 s each on 16 vCPUs (AMD EPYC, Intel Xeon).", "r²SCAN relaxation, in the main cell, 39 runs: 28 to 123 s each on 8 vCPUs (AMD EPYC, Intel Xeon).", "HSE06 band edges, in the primitive cell (8 atoms): 8 s on 32 vCPUs (AMD EPYC).", "r²SCAN band edges, in the primitive cell, 2 runs (8 atoms): 6 to 10 s each on 32 vCPUs (AMD EPYC).", "HSE06 relaxation, in the main cell, 21 runs: 5 to 11 s each on one H100.", "r²SCAN single point, in the main cell on 2×2×2 k-points, 23 runs: 27 to 97 s each on 16 vCPUs (AMD EPYC).", "r²SCAN single point, in the main cell, 10 runs: 20 to 48 s each on 8 vCPUs (AMD EPYC, Intel Xeon).", "r²SCAN relaxation, in the large cell: 31 s on 32 vCPUs (AMD EPYC).", "r²SCAN relaxation, in the large cell, 3 runs: 5 to 8 s each on one H100."]}